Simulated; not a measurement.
{"material": "amorphous Hf₀.₅Si₀.₅O₁.₄₅N₀.₃₆ on Si", "family": "amorphous insulators on silicon, germanium and other cubic channels", "design": {"channel": "Si", "host": "Hf", "guest": "Si", "share": 0.5, "nitrogen": 0.2}, "what": "one periodic stack of amorphous Hf₀.₅Si₀.₅O₁.₄₅N₀.₃₆ and Si(001), with two interfaces", "formula": "Hf21N18O73Si109", "method": "A stack is periodic, with two abrupt interfaces on Si(001), and has no native oxide, interlayer, hydrogen or fixed charge. The insulator has just enough extra anions to take the electrons of the faces' cut bonds. The insulator was melted and quenched between the faces by the learned potential PET-MAD, with every mass set to 25 u, under restraints that keep the channel whole, its back bonds free of anions, the anions apart and the film unpolarised. Then r²SCAN relaxed it for up to about eight steps at one k-point, with the channel's inner planes held, and lined up the two sides by the potentials at their atoms. The insulator's edges are medians over 6 cells of the glass alone, which PET-MAD quenched and r²SCAN relaxed. They are from PBE0 with 1/ε∞ of exact exchange, in one snapshot of PET-MAD's zero-point and 300 K vibrations. The channel's edges are HSE06's at r²SCAN's lattice, with the valence edge raised as spin–orbit coupling raises r²SCAN's. The code is our DFT code, but for the channel's lattice and spin–orbit shift and the glass's ε∞, which are VASP's.", "check_against_measurements": {"summary": "This method failed its check, against internal photoemission from one group on 12 channels and photoemission from seven groups on silicon. Between channels, a change in the insulator's conduction edge over the channel's valence edge was 0.68 eV off (root mean square), where 0.5 was allowed and predicting no change gives 0.70. A change of insulator was 0.69 eV off for electrons, against 0.64, and 0.87 for holes, against 0.92. Without silica, both were about twice as far off as predicting no change. Against internal photoemission, the conduction edges of insulators other than silica lay 0.5 eV too low on silicon, on average, and 0.5 eV too high on germanium. Barriers for holes were 0.7 eV too high on average, and Al₂O₃'s and HfO₂'s on silicon 0.9 to 2.3 eV too high. Nine of the alloy channels weren't compared, SiGe among them. The channel's gap, which the barrier for electrons subtracts, is unchecked, as are the density, the permittivity and the bonds.", "properties": {}}, "caveats": ["The potential feels no long-range field, and it sets where the ions near the interface end up, and so the interface's dipole. Melting eight pairs again in r²SCAN moved their mean barriers by up to 0.7 eV, and the standard errors leave that out.", "A stack has a gap if r²SCAN gives it over 0.3 eV at its one k-point. The others are averaged in, and the mean is unsound if they are the majority.", "By our own rule, a cell is partly crystallised if its cations' strongest Bragg peak is over half a perfect crystal's. Glassy ones have 0.15 to 0.4 of it, and some lie between.", "The hybrid's gaps of these glasses can miss those of real films by about 2 eV either way. Silica's is 9.9 eV against a measured 8.9 (Afanas'ev and Stesmans, 2000)."], "against_photoemission": "This very pair wasn't compared. In the check's Si₀.₅₇Hf₀.₄₃O₁.₂₆N₀.₄₉ on Si, the insulator's conduction edge over the channel's valence edge is 0.38 eV above one group's measured value, and the barrier for holes is 0.60 eV above one group's measured value. Nitrogen moves the valence edge, and this design may miss by another amount.", "this_stack": {"electron_barrier_ev": 0.736, "hole_barrier_ev": 3.945, "r2scan_gap_at_one_k_point_ev": 0.712}, "mean_of_all_stacks": {"electron_barrier_ev": 1.778, "hole_barrier_ev": 2.904, "percent_with_a_gap": 80.0}, "partly_crystallised": false, "strongest_bragg_peak_of_the_cations": 0.167, "mean_atom_of_the_channel_faces": {"bonds_to_insulator_anions": 2.062, "bonds_to_insulator_cations": 0.062, "bonds_along_the_face": 0.0, "share_with_under_four_bonds": 0.0}, "largest_force_left_ev_angstrom": 0.358, "quench_ps": 13.8, "structure_from_learned_potential": {"lattice_angstrom": [[10.88, 0.0, 0.0], [0.0, 10.88, 0.0], [0.0, 0.0, 31.09]], "sites_fractional": [["Si", 0.0145, 0.0209, 0.4455], ["Si", 0.2704, 0.2949, 0.4332], ["Si", 0.0122, 0.523, 0.4303], ["Si", 0.2064, 0.7464, 0.442], ["Si", 0.518, 0.0234, 0.4396], ["Si", 0.7213, 0.2351, 0.4375], ["Si", 0.486, 0.4965, 0.4403], ["Si", 0.7471, 0.7311, 0.4342], ["Si", 0.1267, 0.3863, 0.3888], ["Si", 0.3708, 0.1286, 0.3968], ["Si", 0.126, 0.8936, 0.3944], ["Si", 0.369, 0.64, 0.4004], ["Si", 0.6225, 0.3844, 0.3948], ["Si", 0.8793, 0.1333, 0.3987], ["Si", 0.6313, 0.8824, 0.3965], ["Si", 0.8752, 0.6273, 0.387], ["Si", 0.9998, 0.2518, 0.3506], ["Si", 0.2545, 0.0053, 0.35], ["Si", 0.005, 0.76, 0.3495], ["Si", 0.2576, 0.5125, 0.3499], ["Si", 0.5, 0.2516, 0.3514], ["Si", 0.7565, 0.005, 0.3519], ["Si", 0.5001, 0.7553, 0.3534], ["Si", 0.7479, 0.4981, 0.3484], ["Si", 0.125, 0.125, 0.3062], ["Si", 0.375, 0.375, 0.3062], ["Si", 0.125, 0.625, 0.3062], ["Si", 0.375, 0.875, 0.3062], ["Si", 0.625, 0.125, 0.3062], ["Si", 0.875, 0.375, 0.3062], ["Si", 0.625, 0.625, 0.3062], ["Si", 0.875, 0.875, 0.3062], ["Si", 0.0, 0.0, 0.2625], ["Si", 0.25, 0.25, 0.2625], ["Si", 0.0, 0.5, 0.2625], ["Si", 0.25, 0.75, 0.2625], ["Si", 0.5, 0.0, 0.2625], ["Si", 0.75, 0.25, 0.2625], ["Si", 0.5, 0.5, 0.2625], ["Si", 0.75, 0.75, 0.2625], ["Si", 0.125, 0.375, 0.2187], ["Si", 0.375, 0.125, 0.2187], ["Si", 0.125, 0.875, 0.2187], ["Si", 0.375, 0.625, 0.2187], ["Si", 0.625, 0.375, 0.2187], ["Si", 0.875, 0.125, 0.2187], ["Si", 0.625, 0.875, 0.2187], ["Si", 0.875, 0.625, 0.2187], ["Si", 0.0, 0.25, 0.175], ["Si", 0.25, 0.0, 0.175], ["Si", 0.0, 0.75, 0.175], ["Si", 0.25, 0.5, 0.175], ["Si", 0.5, 0.25, 0.175], ["Si", 0.75, 0.0, 0.175], ["Si", 0.5, 0.75, 0.175], ["Si", 0.75, 0.5, 0.175], ["Si", 0.125, 0.125, 0.1312], ["Si", 0.375, 0.375, 0.1312], ["Si", 0.125, 0.625, 0.1312], ["Si", 0.375, 0.875, 0.1312], ["Si", 0.625, 0.125, 0.1312], ["Si", 0.875, 0.375, 0.1312], ["Si", 0.625, 0.625, 0.1312], ["Si", 0.875, 0.875, 0.1312], ["Si", 0.0026, 0.0019, 0.086], ["Si", 0.2515, 0.2419, 0.0864], ["Si", 0.0043, 0.4944, 0.0868], ["Si", 0.2489, 0.7479, 0.0875], ["Si", 0.5015, 0.9946, 0.0865], ["Si", 0.7549, 0.2455, 0.0874], ["Si", 0.5021, 0.4988, 0.086], ["Si", 0.7478, 0.7446, 0.0862], ["Si", 0.1203, 0.359, 0.0422], ["Si", 0.3752, 0.1138, 0.0416], ["Si", 0.1288, 0.8743, 0.043], ["Si", 0.3633, 0.6155, 0.043], ["Si", 0.6285, 0.3651, 0.044], ["Si", 0.8799, 0.1275, 0.0404], ["Si", 0.6103, 0.8575, 0.0412], ["Si", 0.8738, 0.6131, 0.0435], ["Si", 0.9839, 0.266, 0.9892], ["Si", 0.2656, 0.9771, 0.9948], ["Si", 0.9832, 0.7602, 0.0041], ["Si", 0.2715, 0.4548, 0.0009], ["Si", 0.4874, 0.2569, 0.0003], ["Si", 0.7605, 0.9758, 0.0068], ["Si", 0.455, 0.7507, 0.9945], ["Si", 0.7686, 0.4671, 0.9995], ["N", 0.0861, 0.6453, 0.4517], ["O", 0.9707, 0.8502, 0.8033], ["Si", 0.1502, 0.2046, 0.5139], ["Hf", 0.8883, 0.0447, 0.6456], ["O", 0.5054, 0.8546, 0.7013], ["O", 0.9532, 0.9583, 0.6976], ["O", 0.5995, 0.009, 0.8244], ["O", 0.6052, 0.3817, 0.7327], ["Si", 0.5627, 0.2115, 0.903], ["O", 0.6275, 0.807, 0.6127], ["O", 0.5136, 0.8378, 0.7792], ["O", 0.2067, 0.8219, 0.7694], ["Hf", 0.336, 0.9881, 0.8904], ["O", 0.1497, 0.4045, 0.8411], ["Si", 0.9889, 0.2672, 0.5929], ["O", 0.0824, 0.1026, 0.4844], ["N", 0.8552, 0.6046, 0.6267], ["O", 0.1492, 0.0779, 0.8699], ["O", 0.6625, 0.4321, 0.6286], ["O", 0.4009, 0.4881, 0.8747], ["O", 0.5675, 0.0714, 0.7412], ["O", 0.3862, 0.363, 0.9894], ["O", 0.1858, 0.8152, 0.4896], ["O", 0.3267, 0.1007, 0.7486], ["O", 0.7202, 0.744, 0.9393], ["Si", 0.8988, 0.7249, 0.823], ["N", 0.4352, 0.3087, 0.7968], ["Si", 0.5067, 0.9261, 0.5347], ["O", 0.5984, 0.4808, 0.8163], ["O", 0.5001, 0.2164, 0.5803], ["O", 0.1564, 0.1931, 0.6985], ["Hf", 0.5006, 0.4427, 0.6759], ["O", 0.6849, 0.5173, 0.9595], ["N", 0.4739, 0.6668, 0.9489], ["O", 0.512, 0.7775, 0.5309], ["O", 0.1646, 0.621, 0.8928], ["N", 0.8475, 0.3407, 0.5866], ["O", 0.9385, 0.7345, 0.8739], ["Si", 0.9328, 0.734, 0.6054], ["Hf", 0.1096, 0.4054, 0.9069], ["N", 0.7091, 0.0539, 0.6258], ["Hf", 0.851, 0.5916, 0.6942], ["O", 0.6515, 0.9592, 0.5485], ["O", 0.2608, 0.1595, 0.5448], ["Hf", 0.8946, 0.9724, 0.7601], ["N", 0.2013, 0.465, 0.7583], ["O", 0.7562, 0.2795, 0.4867], ["N", 0.4575, 0.8428, 0.8819], ["Si", 0.9534, 0.3228, 0.6785], ["O", 0.8747, 0.8711, 0.9997], ["Hf", 0.5633, 0.7223, 0.6619], ["O", 0.8736, 0.3694, 0.9823], ["O", 0.2015, 0.9537, 0.6948], ["Si", 0.8297, 0.2094, 0.7966], ["O", 0.9177, 0.3201, 0.8075], ["Hf", 0.5993, 0.8178, 0.8419], ["O", 0.6277, 0.6425, 0.445], ["O", 0.5907, 0.3532, 0.8893], ["Si", 0.2168, 0.2753, 0.6583], ["Hf", 0.0054, 0.7616, 0.4971], ["O", 0.5072, 0.5148, 0.4926], ["O", 0.4662, 0.5893, 0.6405], ["Si", 0.7759, 0.4894, 0.5982], ["O", 0.9465, 0.7201, 0.7196], ["Hf", 0.3096, 0.4534, 0.8136], ["O", 0.4728, 0.9817, 0.4878], ["Si", 0.5837, 0.9184, 0.7402], ["O", 0.2193, 0.8395, 0.87], ["Hf", 0.658, 0.2365, 0.6118], ["O", 0.9472, 0.4621, 0.4728], ["O", 0.9426, 0.9168, 0.4731], ["Si", 0.1962, 0.0703, 0.7272], ["Hf", 0.1017, 0.8003, 0.6969], ["O", 0.364, 0.8667, 0.9813], ["Hf", 0.1482, 0.9334, 0.8206], ["O", 0.9626, 0.6029, 0.8026], ["O", 0.2207, 0.6541, 0.7022], ["O", 0.4492, 0.1451, 0.8767], ["O", 0.8437, 0.1571, 0.7465], ["O", 0.6204, 0.1294, 0.448], ["O", 0.7413, 0.9076, 0.8744], ["Hf", 0.0263, 0.4486, 0.7821], ["N", 0.0006, 0.7387, 0.9514], ["O", 0.6817, 0.2555, 0.7904], ["Si", 0.574, 0.3656, 0.7851], ["O", 0.9776, 0.0016, 0.9215], ["O", 0.7543, 0.7315, 0.8153], ["Hf", 0.3591, 0.7275, 0.7623], ["O", 0.3221, 0.0066, 0.8231], ["N", 0.9409, 0.4316, 0.7161], ["N", 0.3071, 0.397, 0.6759], ["O", 0.7305, 0.9041, 0.7403], ["O", 0.6697, 0.617, 0.6975], ["O", 0.9676, 0.5117, 0.9084], ["Si", 0.7037, 0.924, 0.5957], ["Hf", 0.6802, 0.2109, 0.7161], ["Si", 0.2708, 0.5115, 0.7129], ["O", 0.2073, 0.301, 0.4811], ["O", 0.2073, 0.4712, 0.9543], ["N", 0.3561, 0.6442, 0.8172], ["O", 0.0434, 0.7726, 0.6376], ["Hf", 0.3418, 0.6891, 0.8843], ["O", 0.5389, 0.2038, 0.9541], ["Hf", 0.8513, 0.3944, 0.5188], ["O", 0.8498, 0.871, 0.6038], ["Si", 0.0241, 0.6526, 0.9085], ["O", 0.9794, 0.7092, 0.5576], ["N", 0.8428, 0.0744, 0.8208], ["Si", 0.5492, 0.4782, 0.8669], ["Si", 0.7248, 0.0431, 0.8533], ["O", 0.3876, 0.3813, 0.4399], ["O", 0.7367, 0.9983, 0.9567], ["O", 0.5636, 0.253, 0.6668], ["N", 0.0549, 0.2389, 0.9385], ["Si", 0.622, 0.6374, 0.9367], ["O", 0.2945, 0.1861, 0.625], ["O", 0.4165, 0.558, 0.7257], ["Si", 0.3693, 0.1394, 0.5805], ["N", 0.7407, 0.5277, 0.5467], ["O", 0.7997, 0.7275, 0.4851], ["O", 0.0889, 0.044, 0.7654], ["Hf", 0.6235, 0.6423, 0.5105], ["O", 0.4165, 0.996, 0.5708], ["Si", 0.0956, 0.0898, 0.9204], ["Hf", 0.8531, 0.8692, 0.9298], ["N", 0.8342, 0.2252, 0.6694], ["O", 0.6121, 0.6053, 0.8835], ["N", 0.0658, 0.3235, 0.6386], ["O", 0.9846, 0.1189, 0.5992], ["N", 0.2267, 0.0335, 0.9457], ["O", 0.0455, 0.2847, 0.5434], ["Hf", 0.4441, 0.1171, 0.7976], ["O", 0.6903, 0.1487, 0.887]]}, "structure_after_r2scan": {"lattice_angstrom": [[10.88, 0.0, 0.0], [0.0, 10.88, 0.0], [0.0, 0.0, 31.09]], "sites_fractional": [["Si", 0.0166, 0.0176, 0.4445], ["Si", 0.2739, 0.2928, 0.4323], ["Si", 0.014, 0.5211, 0.4292], ["Si", 0.2077, 0.7445, 0.441], ["Si", 0.5218, 0.0211, 0.4392], ["Si", 0.7234, 0.2317, 0.4372], ["Si", 0.4884, 0.4928, 0.44], ["Si", 0.7454, 0.7277, 0.4333], ["Si", 0.1293, 0.3843, 0.3886], ["Si", 0.3728, 0.125, 0.3971], ["Si", 0.1281, 0.8917, 0.394], ["Si", 0.3716, 0.637, 0.401], ["Si", 0.6249, 0.3817, 0.3951], ["Si", 0.8815, 0.132, 0.3988], ["Si", 0.6332, 0.8809, 0.3962], ["Si", 0.8754, 0.6249, 0.3868], ["Si", 0.0006, 0.2517, 0.3503], ["Si", 0.2547, 0.0051, 0.3496], ["Si", 0.0045, 0.7593, 0.3493], ["Si", 0.2584, 0.5126, 0.3497], ["Si", 0.5005, 0.2506, 0.3514], ["Si", 0.7572, 0.0048, 0.3516], ["Si", 0.5004, 0.7537, 0.3531], ["Si", 0.7471, 0.4972, 0.3481], ["Si", 0.125, 0.125, 0.3062], ["Si", 0.375, 0.375, 0.3062], ["Si", 0.125, 0.625, 0.3062], ["Si", 0.375, 0.875, 0.3062], ["Si", 0.625, 0.125, 0.3062], ["Si", 0.875, 0.375, 0.3062], ["Si", 0.625, 0.625, 0.3062], ["Si", 0.875, 0.875, 0.3062], ["Si", 0.0, 0.0, 0.2625], ["Si", 0.25, 0.25, 0.2625], ["Si", 0.0, 0.5, 0.2625], ["Si", 0.25, 0.75, 0.2625], ["Si", 0.5, 0.0, 0.2625], ["Si", 0.75, 0.25, 0.2625], ["Si", 0.5, 0.5, 0.2625], ["Si", 0.75, 0.75, 0.2625], ["Si", 0.125, 0.375, 0.2187], ["Si", 0.375, 0.125, 0.2187], ["Si", 0.125, 0.875, 0.2187], ["Si", 0.375, 0.625, 0.2187], ["Si", 0.625, 0.375, 0.2187], ["Si", 0.875, 0.125, 0.2187], ["Si", 0.625, 0.875, 0.2187], ["Si", 0.875, 0.625, 0.2187], ["Si", 0.0, 0.25, 0.175], ["Si", 0.25, 0.0, 0.175], ["Si", 0.0, 0.75, 0.175], ["Si", 0.25, 0.5, 0.175], ["Si", 0.5, 0.25, 0.175], ["Si", 0.75, 0.0, 0.175], ["Si", 0.5, 0.75, 0.175], ["Si", 0.75, 0.5, 0.175], ["Si", 0.125, 0.125, 0.1312], ["Si", 0.375, 0.375, 0.1312], ["Si", 0.125, 0.625, 0.1312], ["Si", 0.375, 0.875, 0.1312], ["Si", 0.625, 0.125, 0.1312], ["Si", 0.875, 0.375, 0.1312], ["Si", 0.625, 0.625, 0.1312], ["Si", 0.875, 0.875, 0.1312], ["Si", 0.0024, 0.0023, 0.0861], ["Si", 0.2514, 0.2424, 0.0869], ["Si", 0.0061, 0.4923, 0.0877], ["Si", 0.2492, 0.7475, 0.0879], ["Si", 0.502, 0.9943, 0.0873], ["Si", 0.7551, 0.2466, 0.0868], ["Si", 0.5025, 0.4992, 0.0864], ["Si", 0.7488, 0.744, 0.0869], ["Si", 0.1213, 0.3594, 0.0423], ["Si", 0.3774, 0.1157, 0.0429], ["Si", 0.1299, 0.875, 0.0432], ["Si", 0.3643, 0.6157, 0.0434], ["Si", 0.6304, 0.3704, 0.0435], ["Si", 0.88, 0.1274, 0.0396], ["Si", 0.6112, 0.8574, 0.0423], ["Si", 0.8763, 0.6116, 0.0454], ["Si", 0.9842, 0.2701, 0.9897], ["Si", 0.2694, 0.9797, 0.997], ["Si", 0.9853, 0.7559, 0.0062], ["Si", 0.2737, 0.454, 0.0018], ["Si", 0.4897, 0.2585, 0.0021], ["Si", 0.7617, 0.9719, 0.0078], ["Si", 0.4565, 0.7536, 0.9967], ["Si", 0.7726, 0.4736, 0.9993], ["N", 0.0878, 0.6439, 0.45], ["O", 0.9764, 0.8518, 0.8032], ["Si", 0.1565, 0.1992, 0.5125], ["Hf", 0.8937, 0.0383, 0.6448], ["O", 0.5164, 0.8392, 0.7095], ["O", 0.9577, 0.9557, 0.6976], ["O", 0.6159, 0.0113, 0.828], ["O", 0.6067, 0.3768, 0.7329], ["Si", 0.574, 0.2098, 0.9064], ["O", 0.6248, 0.8079, 0.6171], ["O", 0.5297, 0.8361, 0.7868], ["O", 0.2308, 0.8211, 0.7754], ["Hf", 0.3431, 0.9899, 0.8936], ["O", 0.1496, 0.4064, 0.8379], ["Si", 0.9966, 0.2602, 0.5927], ["O", 0.0878, 0.0959, 0.4842], ["N", 0.8614, 0.6, 0.6258], ["O", 0.1502, 0.0771, 0.8721], ["O", 0.6708, 0.4268, 0.6286], ["O", 0.3904, 0.4624, 0.8754], ["O", 0.5838, 0.0607, 0.7423], ["O", 0.3864, 0.3605, 0.9883], ["O", 0.1843, 0.8136, 0.4885], ["O", 0.345, 0.0789, 0.7491], ["O", 0.7063, 0.7545, 0.918], ["Si", 0.9075, 0.727, 0.824], ["N", 0.4366, 0.2961, 0.7956], ["Si", 0.5096, 0.9186, 0.5342], ["O", 0.5921, 0.4699, 0.8176], ["O", 0.5079, 0.2095, 0.5802], ["O", 0.1772, 0.1832, 0.6997], ["Hf", 0.5073, 0.4374, 0.6753], ["O", 0.7029, 0.5402, 0.9585], ["N", 0.4766, 0.6704, 0.9507], ["O", 0.5162, 0.77, 0.5323], ["O", 0.1741, 0.6228, 0.8939], ["N", 0.8573, 0.3365, 0.5876], ["O", 0.9546, 0.7361, 0.874], ["Si", 0.9341, 0.7291, 0.6031], ["Hf", 0.1216, 0.4041, 0.9065], ["N", 0.7134, 0.0494, 0.6257], ["Hf", 0.8547, 0.5841, 0.6926], ["O", 0.6535, 0.9521, 0.5491], ["O", 0.2681, 0.1577, 0.5439], ["Hf", 0.9093, 0.9797, 0.7613], ["N", 0.2082, 0.4689, 0.7568], ["O", 0.7645, 0.2758, 0.4863], ["N", 0.4615, 0.8456, 0.8832], ["Si", 0.9566, 0.3156, 0.6776], ["O", 0.8714, 0.8612, 0.0003], ["Hf", 0.5593, 0.7155, 0.6642], ["O", 0.8746, 0.374, 0.9811], ["O", 0.2097, 0.9418, 0.6952], ["Si", 0.8367, 0.217, 0.7955], ["O", 0.9144, 0.335, 0.8055], ["Hf", 0.6262, 0.8178, 0.855], ["O", 0.6258, 0.6399, 0.4449], ["O", 0.5952, 0.3532, 0.8934], ["Si", 0.2264, 0.2673, 0.6587], ["Hf", 0.0048, 0.7598, 0.4948], ["O", 0.511, 0.5093, 0.4927], ["O", 0.4717, 0.5812, 0.6392], ["Si", 0.7827, 0.4835, 0.5973], ["O", 0.9544, 0.7103, 0.716], ["Hf", 0.3148, 0.4471, 0.8126], ["O", 0.4776, 0.9739, 0.4873], ["Si", 0.6005, 0.9078, 0.7465], ["O", 0.2282, 0.8395, 0.8722], ["Hf", 0.6665, 0.2308, 0.6113], ["O", 0.9507, 0.4604, 0.4725], ["O", 0.9406, 0.9163, 0.4724], ["Si", 0.2128, 0.0586, 0.7277], ["Hf", 0.1051, 0.7927, 0.6922], ["O", 0.3692, 0.8717, 0.982], ["Hf", 0.1577, 0.9328, 0.8235], ["O", 0.9704, 0.6085, 0.8012], ["O", 0.2186, 0.6469, 0.6953], ["O", 0.4618, 0.1418, 0.8801], ["O", 0.8533, 0.1634, 0.7458], ["O", 0.6207, 0.1291, 0.4499], ["O", 0.7751, 0.9227, 0.8741], ["Hf", 0.0347, 0.4542, 0.7822], ["N", 0.9984, 0.7312, 0.9528], ["O", 0.6852, 0.251, 0.7899], ["Si", 0.574, 0.3572, 0.7849], ["O", 0.985, 0.0011, 0.926], ["O", 0.7618, 0.7268, 0.8195], ["Hf", 0.3803, 0.7275, 0.7673], ["O", 0.3263, 0.0146, 0.827], ["N", 0.9445, 0.4263, 0.7144], ["N", 0.3138, 0.392, 0.6755], ["O", 0.7476, 0.8969, 0.7452], ["O", 0.6723, 0.6096, 0.6959], ["O", 0.9795, 0.5088, 0.9072], ["Si", 0.7027, 0.9187, 0.5965], ["Hf", 0.6838, 0.2045, 0.7162], ["Si", 0.2757, 0.5116, 0.7104], ["O", 0.2082, 0.2985, 0.4801], ["O", 0.209, 0.4746, 0.9551], ["N", 0.3678, 0.6335, 0.8199], ["O", 0.0465, 0.7754, 0.6335], ["Hf", 0.3516, 0.6886, 0.8857], ["O", 0.549, 0.2006, 0.9573], ["Hf", 0.8625, 0.3868, 0.5182], ["O", 0.848, 0.8637, 0.6035], ["Si", 0.033, 0.6505, 0.9095], ["O", 0.9789, 0.7053, 0.5554], ["N", 0.8588, 0.0857, 0.8207], ["Si", 0.5388, 0.4662, 0.8679], ["Si", 0.7421, 0.0544, 0.8539], ["O", 0.3932, 0.3745, 0.4412], ["O", 0.7375, 0.9883, 0.957], ["O", 0.5717, 0.2485, 0.6666], ["N", 0.0591, 0.2424, 0.9393], ["Si", 0.62, 0.6425, 0.934], ["O", 0.3031, 0.18, 0.6244], ["O", 0.4203, 0.5611, 0.7237], ["Si", 0.376, 0.134, 0.5795], ["N", 0.747, 0.5189, 0.546], ["O", 0.7991, 0.724, 0.4842], ["O", 0.1024, 0.0386, 0.7652], ["Hf", 0.6275, 0.6352, 0.5101], ["O", 0.42, 0.9899, 0.5704], ["Si", 0.1006, 0.0927, 0.9228], ["Hf", 0.8634, 0.8692, 0.9311], ["N", 0.8379, 0.2166, 0.6686], ["O", 0.5866, 0.6002, 0.8827], ["N", 0.0739, 0.3102, 0.6394], ["O", 0.9879, 0.1119, 0.5983], ["N", 0.2318, 0.0386, 0.9478], ["O", 0.0524, 0.2781, 0.5431], ["Hf", 0.4567, 0.1068, 0.8001], ["O", 0.7049, 0.1562, 0.8889]]}, "definitions": "The barrier for holes is the channel's valence edge less the insulator's, and that for electrons is the insulator's conduction edge less the channel's. By our own rule, the glass's valence edge passes over one filled level for every 20 anions, which in oxides usually puts it 0.2 to 0.7 eV under the highest, and with nitrogen can put it further. Its conduction edge passes over up to as many empty levels that are spread over fewer than ten atoms.", "run_times": ["r²SCAN and HSE06 on the channel's crystal in our DFT code (8 atoms): 26 s on 16 vCPUs (Intel Xeon).", "melt, quench and vibrations of the glass with PET-MAD, 6 runs (107 atoms): 2,197 to 2,683 s each on 4 vCPUs (AMD EPYC).", "r²SCAN relaxation of the glass in our DFT code, 6 runs (107 atoms): 166 to 1,080 s each on 16 vCPUs (AMD EPYC, Intel Xeon).", "levels of the glass in our DFT code, once with HSE06 and twice with dielectric-dependent PBE0, 6 runs (107 atoms): 377 to 903 s each on 16 vCPUs (AMD EPYC, Intel Xeon).", "melt and quench of the insulator on the channel with PET-MAD, 10 runs (221 atoms): 871 to 4,599 s each on 16 vCPUs (AMD EPYC).", "r²SCAN relaxation of the stack in our DFT code, 10 runs (221 atoms): 162 to 414 s each on 16 vCPUs (AMD EPYC, Intel Xeon)."]}